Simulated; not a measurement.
{"material": "ZnO with Mg on 66.7% of the cation sites, stress-free", "series": ["ZnO with n Mg on cation sites, in a cell of 48 formula units, stress-free: the number n changes"], "method": "Plane-wave PAW DFT in our DFT code, with static nuclei, in a neutral periodic cell of 48 formula units, Mg32Zn16O48. Structures were searched with the learned potential PET-MAD, which also proposed the steps, and relaxed on r²SCAN+rVV10's forces at the k-point (¼, ¼, ¼). Values in r²SCAN, PBEsol and LDA are each relaxed again in that functional, on its own lattice, and HSE06's are single points on the r²SCAN+rVV10 structures. Energies, gaps and charges are taken on four k-points that include Γ, after a search for lower electronic states, which also tries spin in the main method, and in the others if the gap is narrow. A gap is between the last filled and the first empty level there, a defect's included. The smooth cutoff is centred at 570 eV, or 510 eV in HSE06. The cell's size and c/a are free, and it keeps its hexagonal shape. The cations are in one fixed quasi-random arrangement. Coordinations are Hoppe's effective ones, with their weighted bond lengths. The dopants' and vacancies' sites aren't searched again in the reversed state, so it can differ in energy. Uniform reversal is a climbing elastic band on which the columns of atoms along c are held in step. The atoms are otherwise free. A barrier is its top over the starting state. That top wasn't tested for a second unstable direction, so a lower way may lie beside it. The polarisation is half the charge that a reversal moves along c, by Berry phases. Those phases, and the images' and the reversed state's energies, are at (¼, ¼, ¼). The steepest slope is the field along c at which the band's own path would run downhill throughout. Nothing is relaxed in a field, so it only estimates the intrinsic coercive field. Real films switch by nuclei and moving walls, at lower fields. The free path holds no atoms, and its barrier depends on the cell's size. It was searched with PET-MAD, on which its way between the saddles rests. The other methods have only the saddle that is highest in the main one.", "known_errors": ["The checks against measurements give mean differences, for r²SCAN+rVV10 unless another method is named. Our marks were set beforehand. A value's is in brackets, and changes between compositions or stresses have to be within 50% of their size, with 80% going the right way.", "The polarisation, against the remanent one of AlScN, AlBN, AlYN, AlGdN, GaScN and ZnMgO films: 7% off on 15 values (mark 10%); the changes are 37% off; 6 of 6 go the right way. This met our marks.", "The steepest slope of a uniform reversal's energy against its polarisation, in stress-free cells, against alloy films' coercive fields: 4.0 times as large on 9 values (mark 50%). This missed our marks. In clamped AlScN it's 6 times. Films switch by nuclei and moving walls.", "That slope's relative changes, against those of coercive fields: the changes are 39% off; 12 of 14 go the right way. This met our marks.", "Barriers have no measured values. Other dopants weren't checked, nor the effects of vacancies.", "VASP's r²SCAN+rVV10 differs by 1% on 6 barriers (of 228 meV per formula unit on average).", "In undoped crystals, on 24 barriers (of 409 meV per formula unit on average), the differences from the RPA are 3% for r²SCAN+rVV10, 4% for r²SCAN, 8% for PBEsol, 4% for LDA and 2% for HSE06.", "The free path is searched twice, the second time harder, and the lower sound one is kept. ", "Our DFT code warns that the Berry phases' mesh is coarse, but 2×2×4 k-points changed 7 polarisations by 0.2% at most.", "Another quasi-random arrangement of the dopants changed 12 uniform barriers by 4% on average, and 19 meV per formula unit at most."], "doubts": ["Some of these results are doubtful; see the notes after them."], "starting_state": {"r²SCAN+rVV10": {"a_A": 3.257, "c_A": 5.101, "c_over_a": 1.566, "mean_u": 0.3881, "least_and_most_buckling_of_a_column_A": [0.56, 0.58], "volume_per_cation_site_A3": 23.44, "by_element": {"Mg": {"coordination": 4.0, "bond_A": 1.965, "bader_charge_e": 1.73}, "Zn": {"coordination": 4.0, "bond_A": 1.976, "bader_charge_e": 1.26}, "O": {"coordination": 4.0, "bond_A": 1.969, "bader_charge_e": -1.58}}}, "gap_eV": {"r²SCAN+rVV10": 2.93, "HSE06": 4.13}}, "uniform_reversal": {"by the layered hexagonal structure": {"motion": "Each buckled layer flattens, and buckles the other way.", "barrier_meV_per_formula_unit": {"r²SCAN+rVV10": 17.4, "r²SCAN": 22.3, "PBEsol": 19.3, "LDA": 15.7, "HSE06": 27.5}, "polarisation_uC_per_cm2": {"r²SCAN+rVV10": 78.3, "r²SCAN": 78.5, "PBEsol": 78.2, "LDA": 79.9}, "steepest_slope_as_a_field_there_and_back_MV_per_cm": {"r²SCAN+rVV10": [10.7, 10.7], "r²SCAN": [9.6, 9.7], "PBEsol": [8.6, 8.9], "LDA": [10.7, 10.7]}, "reversed_state's_energy_meV_per_formula_unit": {"r²SCAN+rVV10": -0.2, "r²SCAN": -0.2, "PBEsol": -0.3, "LDA": -0.3}, "r²SCAN+rVV10": {"note": "A structure on the way lies below both polar states, so they're only metastable against it.", "anions'_mean_travel_against_the_cations_A": 1.142, "effective_charge_of_an_anion_over_that_travel_e": -2.01, "images": {"charge_switched_uC_per_cm2": [0.0, 6.4, 15.4, 27.5, 42.9, 61.0, 78.3, 96.0, 114.3, 129.1, 141.0, 149.9, 156.7], "energy_meV_per_formula_unit": [0.0, 3.6, 12.2, 17.4, 9.8, -12.9, -32.5, -12.5, 10.2, 17.2, 12.2, 3.8, -0.2], "largest_force_left_eV_per_A": 0.02}}, "top": {"r²SCAN+rVV10": {"a_A": 3.354, "c_A": 4.694, "c_over_a": 1.4, "mean_u": 0.4305, "least_and_most_buckling_of_a_column_A": [0.32, 0.33], "volume_per_cation_site_A3": 22.86, "by_element": {"Mg": {"coordination": 4.0, "bond_A": 1.978, "bader_charge_e": 1.74}, "Zn": {"coordination": 4.0, "bond_A": 1.981, "bader_charge_e": 1.27}, "O": {"coordination": 4.0, "bond_A": 1.98, "bader_charge_e": -1.58}}}, "gap_eV": {"r²SCAN+rVV10": 2.95, "HSE06": 4.11}}}}, "lowest_free_path_found": {"search": "PET-MAD relaxed 10 paths, towards 1 reversed state. The one that was kept, by its r²SCAN+rVV10 top, began as the route by the layered hexagonal structure, taken as a moving front. It has 2 high summits in PET-MAD, of which r²SCAN+rVV10 refined 1.", "barrier_meV_per_formula_unit": {"r²SCAN+rVV10": 17.4, "r²SCAN": 22.2, "PBEsol": 19.2, "LDA": 15.6, "HSE06": 27.6}, "note": "Its columns are in step at its top, as at a saddle of uniform reversal, though a single atom can lead the motion there.", "PET-MAD": {"deepest_well_on_the_way_under_both_polar_states_meV_per_formula_unit": 31}, "r²SCAN+rVV10": {"barrier_eV_per_cell": 0.84, "columns_at_the_top": {"under a fifth of the way": 19, "on their way": 5, "over four fifths of the way": 0}}, "top": {"r²SCAN+rVV10": {"a_A": 3.355, "c_A": 4.691, "c_over_a": 1.398, "mean_u": 0.4309, "least_and_most_buckling_of_a_column_A": [0.31, 0.33], "volume_per_cation_site_A3": 22.86, "by_element": {"Mg": {"coordination": 4.0, "bond_A": 1.979, "bader_charge_e": 1.74}, "Zn": {"coordination": 4.0, "bond_A": 1.981, "bader_charge_e": 1.27}, "O": {"coordination": 4.0, "bond_A": 1.98, "bader_charge_e": -1.58}}}, "gap_eV": {"r²SCAN+rVV10": 2.95, "HSE06": 4.11}}}, "changes": {"from": "ZnO, stress-free", "the barrier to uniform reversal by the layered hexagonal structure, in meV per formula unit": {"r²SCAN+rVV10": -90.2, "r²SCAN": -96.5, "PBEsol": -102.4, "LDA": -108.7, "HSE06": -103.7, "methods_agree_on_the_sign": "yes"}, "the barrier on the lowest free path found, in meV per formula unit": {"r²SCAN+rVV10": -49.5, "r²SCAN": -39.7, "PBEsol": -40.6, "LDA": -51.6, "HSE06": -28.1, "methods_agree_on_the_sign": "yes", "note": "The two paths differ in kind, as only one has its rows in step at its top."}, "the polarisation that reverses by the layered hexagonal structure, in μC/cm²": {"r²SCAN+rVV10": -7.1, "r²SCAN": -6.4, "PBEsol": -7.4, "LDA": -8.4, "methods_agree_on_the_sign": "yes"}}, "r²SCAN+rVV10_structure_at_the_top_by_the_layered_hexagonal_structure": {"cell_A": [[10.062, 0.0, 0.0], [0.0, 11.618, 0.0], [0.0, 0.0, 9.388]], "fractional_positions": {"Mg": "0.9967 0.9999 0.9916; 0.9992 0.1683 0.2437; 0.1668 0.4168 0.2311; 0.0016 0.9998 0.4880; 0.9994 0.1686 0.7342; 0.9995 0.5016 0.9866; 0.1660 0.7489 0.9917; 0.1657 0.9162 0.2366; 0.9997 0.4973 0.4917; 0.1654 0.7504 0.4872; 0.1656 0.9177 0.7436; 0.3354 0.9993 0.9918; 0.4992 0.2517 0.9833; 0.3354 0.1689 0.2411; 0.4991 0.4136 0.2447; 0.3313 0.0002 0.4877; 0.3319 0.1660 0.7371; 0.5029 0.4182 0.7337; 0.3363 0.5012 0.9894; 0.4974 0.7526 0.9895; 0.3336 0.6657 0.2425; 0.3306 0.4982 0.4901; 0.5034 0.7480 0.4895; 0.3324 0.6662 0.7378; 0.4987 0.9170 0.7330; 0.6674 0.9955 0.9843; 0.6656 0.1658 0.2291; 0.8341 0.4160 0.2343; 0.8368 0.7518 0.9816; 0.6690 0.6695 0.2309; 0.6700 0.5012 0.4803; 0.8351 0.9179 0.7321", "Zn": "0.1670 0.2471 0.9911; 0.1668 0.2548 0.4877; 0.1686 0.4147 0.7478; 0.9979 0.6664 0.2411; 0.0026 0.6661 0.7382; 0.5032 0.2487 0.4958; 0.5019 0.9171 0.2463; 0.8352 0.2491 0.9909; 0.6662 0.0035 0.4939; 0.8302 0.2524 0.4872; 0.6688 0.1676 0.7484; 0.8293 0.4177 0.7440; 0.6630 0.4990 0.9984; 0.8318 0.9150 0.2469; 0.8306 0.7454 0.4959; 0.6650 0.6634 0.7485", "O": "0.9978 0.0012 0.2079; 0.1666 0.2481 0.2066; 0.9994 0.1672 0.4582; 0.1656 0.4189 0.4447; 0.0021 0.0014 0.7018; 0.1670 0.2514 0.7035; 0.0001 0.1659 0.9498; 0.1679 0.4166 0.9648; 0.9994 0.5009 0.2003; 0.1673 0.7488 0.2069; 0.9986 0.6650 0.4584; 0.1663 0.9164 0.4502; 0.0005 0.4970 0.7080; 0.1676 0.7520 0.7025; 0.0020 0.6664 0.9521; 0.1659 0.9169 0.9602; 0.3345 0.0009 0.2078; 0.4990 0.2510 0.1960; 0.3348 0.1678 0.4567; 0.4996 0.4158 0.4601; 0.3306 0.9998 0.7020; 0.5011 0.2495 0.7134; 0.3334 0.1651 0.9518; 0.5008 0.4183 0.9480; 0.3364 0.5000 0.2044; 0.4980 0.7514 0.2049; 0.3339 0.6659 0.4575; 0.5002 0.9165 0.4648; 0.3326 0.4992 0.7051; 0.5012 0.7479 0.7044; 0.3326 0.6672 0.9530; 0.4987 0.9165 0.9456; 0.6671 0.9969 0.1988; 0.8342 0.2494 0.2051; 0.6657 0.1664 0.4437; 0.8352 0.4168 0.4471; 0.6666 0.0024 0.7102; 0.8312 0.2519 0.7040; 0.6669 0.1651 0.9646; 0.8311 0.4177 0.9613; 0.6646 0.4994 0.2148; 0.8361 0.7524 0.1953; 0.6676 0.6678 0.4435; 0.8325 0.9152 0.4657; 0.6683 0.5016 0.6942; 0.8314 0.7480 0.7133; 0.6657 0.6667 0.9663; 0.8348 0.9172 0.9440"}}, "notes_on_the_results": {"doubts": ["In r²SCAN+rVV10 the band by the layered hexagonal structure passes through a structure 32 meV per formula unit below both polar states. The barrier that is given counts from the start, and the climb out of that structure is larger.", "In PET-MAD the free path passes through a structure 31 meV per formula unit below both polar states. The barrier that is given counts from the start, and the climb out of that structure is larger."]}, "run_times": ["one route's r²SCAN+rVV10 relaxations and elastic bands in our DFT code, with starts and steps from PET-MAD (96 atoms): 741 s on 4 vCPUs (AMD EPYC).", "a search for paths with PET-MAD, and its r²SCAN+rVV10 saddles in our DFT code (96 atoms): 1,791 s on 8 vCPUs (AMD EPYC).", "a search for paths with PET-MAD, and its r²SCAN+rVV10 saddles in our DFT code (96 atoms): 4,360 s on 16 vCPUs (AMD EPYC).", "r²SCAN+rVV10 single points in our DFT code, with a search for lower electronic states and Bader charges (96 atoms): 318 s on 8 vCPUs (AMD EPYC).", "the phases, bands and saddle relaxed again in r²SCAN, in our DFT code, with steps from PET-MAD (96 atoms): 823 s on 4 vCPUs (AMD EPYC).", "r²SCAN single points in our DFT code, with a search for lower electronic states (96 atoms): 91 s on 8 vCPUs (AMD EPYC).", "the phases, bands and saddle relaxed again in PBEsol, in our DFT code, with steps from PET-MAD (96 atoms): 327 s on 4 vCPUs (AMD EPYC).", "PBEsol single points in our DFT code, with a search for lower electronic states (96 atoms): 60 s on 8 vCPUs (AMD EPYC).", "the phases, bands and saddle relaxed again in LDA, in our DFT code, with steps from PET-MAD (96 atoms): 279 s on 4 vCPUs (AMD EPYC).", "LDA single points in our DFT code, with a search for lower electronic states (96 atoms): 65 s on 8 vCPUs (AMD EPYC).", "HSE06 single points in our DFT code, with a search for lower electronic states (96 atoms): 46 s on one H200.", "r²SCAN+rVV10 single points in our DFT code, with a search for lower electronic states and Berry phases (96 atoms): 126 s on 8 vCPUs (AMD EPYC).", "r²SCAN single points in our DFT code, with a search for lower electronic states and Berry phases (96 atoms): 122 s on 8 vCPUs (AMD EPYC).", "PBEsol single points in our DFT code, with a search for lower electronic states and Berry phases (96 atoms): 107 s on 8 vCPUs (AMD EPYC).", "LDA single points in our DFT code, with a search for lower electronic states and Berry phases (96 atoms): 108 s on 8 vCPUs (AMD EPYC)."]}